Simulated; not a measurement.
{"formula": "BiPt3O8", "space_group": "P6_3mc", "property": "lattice thermal conductivity", "of": {"temperature_K": 300}, "method": {"name": "the phonons' Boltzmann equation with three-phonon, four-phonon and isotope scattering but none by electrons, and wave-like tunnelling between branches, on forces from r²SCAN", "program": "The DFT code, phono3py 4.13 and FourPhonon 1.3, with our own scripts for the force constants", "known_error": "In our test on six metals, against the lattice's part in published calculations that have the electrons' scattering, three came within 15% and three were about 2 to 4 times too high, and four carbides and nitrides that we checked for their high values were 4 to 9 times too high."}, "notes": ["The conductivity is a mean over directions, for the perfect lattice as it is at 0 K, whether or not that survives to this temperature.", "The force constants were fitted to the forces in 58 randomly displaced supercells, without the long-range forces of Born charges, which need a gap.", "In r²SCAN the crystal has no gap, or one of under 0.1 eV. Heat that electrons carry, which is most of a good metal's, is left out, and so is their scattering of phonons. In our test, InAs, InSb and black phosphorus, whose calculated gaps are under 0.1 eV, came within 13% of their measured conductivities. Cu, TiC and θ-TaN came within 15% of the lattice's part in published calculations that have that scattering, but W was 4 times as high. Al was about 2 to 3.5 times as high as published even without it. TiN, HfN, TaC and NbC, which were checked for their high values, were 4 to 9 times as high as published lattice parts.", "The strongest bonds set the cubic forces' share, which says little of a loosely held atom.", "The carriers' medians are weighted by the heat that each mode carries, and that of the free path needn't be the product of the other two. These medians follow whichever modes still carry the heat, so more scattering can raise them.", "The carriers' speed along a direction is only its part that way, and the figures that name no direction are of the mean.", "Branches are counted from the lowest at each wavevector.", "The phonons' mesh has 245 wavevectors, and a listed mode's share of the heat is that of all its equivalent wavevectors together. The modes nearest Γ also stand for the longer waves that the mesh misses, so their shares, and those of the lowest frequencies, depend on the mesh.", "Tunnelling between branches is in the conductivity, and is left out of the shares of the heat and of the medians.", "The crystal is taken as perfectly ordered, and any mixing of its elements on one kind of site, as in a solid solution, would usually lower the conductivity, and greatly if their masses differ widely.", "The heat capacity and the diffusivity too are the vibrations' alone.", "The supercells' electrons are smeared by 0.2 eV, which weakens any anomaly that comes from the Fermi surface.", "Wavevectors q are in the reciprocal axes of the conventional cell.", "The vibrations are calculated without spin–orbit coupling, which can shift them with such heavy atoms."], "caution": "The crystal's structure or ground state is in some doubt; see the notes after the results.", "structure": {"cell": {"a": 6.219, "c": 9.694}, "sites": [["Bi", "2b", "1/3", "2/3", 0], ["Pt", "6c", 0.1674, 0.8326, 0.2912], ["O", "2a", 0, 0, 0.1935], ["O", "2b", "1/3", "2/3", 0.3906], ["O", "6c", 0.1463, 0.8537, 0.9027], ["O", "6c", 0.4818, 0.5182, 0.1821]], "relaxed_in": "r²SCAN", "starting_structure": "a calculated one from the Alexandria database"}, "values": {"conductivity_W_per_m_K": 15, "conductivity_by_axis_W_per_m_K": {"a": 20, "b": 20, "c": 5.3}, "isotopically_pure_conductivity_W_per_m_K": 15, "conductivity_in_100_nm_grains_W_per_m_K": 7.5, "conductivity_by_axis_within_one_100_nm_grain_W_per_m_K": {"a": 10, "b": 10, "c": 2.4}, "frequency_below_which_heat_is_carried_in_100_nm_grains_cm-1": {"50%": 72, "90%": 213}, "percent_of_heat_by_the_lowest_three_branches_in_100_nm_grains": 33, "lattice_thermal_diffusivity_mm2_per_s": 6.5, "isochoric_heat_capacity_MJ_per_m3_K": 2.27, "heat_carriers": {"median_free_path_nm": 100, "median_speed_km_per_s": 2.3, "median_lifetime_ps": 35, "percent_of_heat_capacity_that_carries_half_the_heat": 1.3}, "heat_carriers_along_the_best_direction": {"median_speed_km_per_s": 2.0, "median_lifetime_ps": 35, "percent_of_heat_capacity_that_carries_half_the_heat": 0.85}, "heat_carriers_along_the_worst_direction": {"median_speed_km_per_s": 1.1, "median_lifetime_ps": 61, "percent_of_heat_capacity_that_carries_half_the_heat": 0.49}, "frequency_below_which_heat_is_carried_cm-1": {"50%": 49, "90%": 192}, "percent_of_heat_by_frequency_cm-1": {"0 to 25": 13, "25 to 50": 39, "50 to 75": 21, "75 to 100": 9, "100 to 125": 3, "125 to 150": 2, "150 to 175": 3, "175 to 200": 5, "200 to 225": 3, "over 225": 3}, "percent_of_heat_by_branch": {"1": 12, "2": 16, "3": 14, "4": 22, "5": 12, "6": 4, "7 to 72": 19}, "modes_that_carry_the_most_heat": [{"branch": 4, "at": "q = (1/7, 0, 1/5)", "equivalent_wavevectors": 12, "frequency_cm-1": 48, "speed_km_per_s": 4.4, "lifetime_ps": 72, "percent_of_heat": 9.6}, {"branch": 4, "at": "q = (1/7, 0, 0)", "equivalent_wavevectors": 6, "frequency_cm-1": 44, "speed_km_per_s": 4.6, "lifetime_ps": 77, "percent_of_heat": 6.9}, {"branch": 2, "at": "q = (1/7, 0, 0)", "equivalent_wavevectors": 6, "frequency_cm-1": 22, "speed_km_per_s": 2.5, "lifetime_ps": 180, "percent_of_heat": 4.7}, {"branch": 2, "at": "q = (1/7, 0, 1/5)", "equivalent_wavevectors": 12, "frequency_cm-1": 26, "speed_km_per_s": 2.4, "lifetime_ps": 110, "percent_of_heat": 4.2}, {"branch": 1, "at": "q = (1/7, 0, 0)", "equivalent_wavevectors": 6, "frequency_cm-1": 17, "speed_km_per_s": 2.0, "lifetime_ps": 150, "percent_of_heat": 2.7}, {"branch": 5, "at": "q = (1/7, 0, 2/5)", "equivalent_wavevectors": 12, "frequency_cm-1": 56, "speed_km_per_s": 3.7, "lifetime_ps": 35, "percent_of_heat": 2.6}, {"branch": 5, "at": "q = (1/7, 1/7, 1/5)", "equivalent_wavevectors": 12, "frequency_cm-1": 74, "speed_km_per_s": 3.9, "lifetime_ps": 29, "percent_of_heat": 2.5}, {"branch": 1, "at": "q = (1/7, 0, 1/5)", "equivalent_wavevectors": 12, "frequency_cm-1": 21, "speed_km_per_s": 1.8, "lifetime_ps": 110, "percent_of_heat": 2.3}], "heat_capacity_weighted_anharmonic_linewidth_percent_of_frequency": 0.82, "cubic_forces_at_classical_thermal_displacements_percent_of_harmonic": 12, "four_phonon_percent_of_heat_carrying_phonons_scattering": 3, "tunnelling_percent_of_conductivity": 3}, "ground_state": {"method": "r²SCAN", "program": "dft", "energy_above_hull_meV_per_atom": 83, "magnetic_order": "none"}, "notes_on_the_results": {"notes": ["The conductivity would be 3% higher without four-phonon scattering, and 1% lower in the relaxation-time approximation.", "Our own correction for the longest sound waves, which phono3py's mesh samples poorly, gives 14% of the conductivity.", "The grains' walls are taken to scatter every phonon. The conductivity in grains includes 0.42 W/(m K) of tunnelling, which was calculated again with the walls' scattering added to the modes' widths. The values by axis within one grain include tunnelling.", "By the fitted force constants, the lowest optical mode at Γ is 45 cm⁻¹, moving the atoms mostly along c, with 78% of its kinetic energy on Pt and 20% on O; and the lowest mode of the waves that double the cell, at A, is 32 cm⁻¹, moving the atoms mostly perpendicular to c, with 63% of its kinetic energy on Pt, 23% on Bi and 14% on O. Under 40 cm⁻¹ the fit can be off by tens of cm⁻¹, and can hide a weak instability. A mode can be low because its atoms are heavy, so these shares needn't show which atom is held most loosely. But a separate calculation by frozen waves gave 29 cm⁻¹ for the lowest optical mode at Γ. So at least one of the two calculations is off there, and the conductivity may be too.", "A separate calculation of its harmonic spectrum, by frozen waves, found no imaginary mode at its own wavevectors.", "The remaining notes are on the crystal's structure and ground state.", "The ground state's bands, in r²SCAN, touch or overlap only slightly, and that functional can close a real gap."]}, "run_times": {"this_property": ["Drawing of randomly displaced supercells: 2 s on 4 vCPUs (AMD EPYC).", "r²SCAN single point, 62 runs: from 32 s (72 atoms, 24 k-points) to 4.7 min (120 atoms, 18 k-points) on 16 vCPUs, summing to 81 min.", "phono3py and FourPhonon, phonon Boltzmann transport with three-phonon scattering and randomly sampled four-phonon processes, after a fit of force constants to given forces (24 atoms, 245 three-phonon q-points): 6.5 min on 16 vCPUs (AMD EPYC).", "Together these used 23 vCPU-hours."]}}